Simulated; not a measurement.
{"formula": "Ca2PaS4", "space_group": "Pbam", "property": "magnetic ground state among collinear orders", "method": {"name": "r²SCAN", "program": "dft", "known_error": "On compounds of Ce, Yb and the actinides in our tests, it told rightly whether a magnet has a net moment or is an antiferromagnet in 29 of 41, and gave moments to 30 of 43 that have no magnetic order. Its competing phases and elements may have used any of our builds. Put on one zero, their energies agreed within 0.13 meV per atom in nine of ten, but about one magnetic run in fifty ended in another state."}, "notes": ["The moments are spins alone, and a site's is that within a sphere whose radius is about 0.4 of its atom's shortest bond.", "The values with spin–orbit coupling rest on a further run, with no atom moved and the spins started along c. All the others leave it out.", "Few compounds of Pa have been made, so a missing competing phase is likelier than usual.", "A partly filled 5f shell has several states in r²SCAN, and a calculation can end in one that is up to 0.1 eV per atom above the lowest, with another gap and another ranking of the magnetic orders.", "The moments on protactinium are the spins alone, without the orbital moment, which opposes the spin and is usually as large or larger. The real moments on protactinium, and their order, may be quite different, or they may vanish.", "The fillings of the 5f orbitals in these states weren't compared, so some of the difference between them may not be a coupling of the spins.", "r²SCAN puts the filled 5f levels of protactinium too high and the empty ones too low, so the real gap may be much wider than r²SCAN's.", "With spin–orbit coupling a gap in r²SCAN is usually too narrow, so it needn't be nearer the real one than the gap without."], "caution": "Some of these results are doubtful; see the notes after them.", "values": {"magnetic_order": "antiferromagnetic", "kind_of_order_is_decided_in_this_method": true, "net_moment_μB_per_formula_unit": 0.0, "site_moments_μB": {"Pa": [0.92, -0.92]}, "with_spin_orbit": {"sizes_of_spin_moments_μB": {"Pa": 0.84}}, "without_it_on_the_same_k_points": {"sizes_of_spin_moments_μB": {"Pa": 0.92}}, "list_of_orders": [{"order": "the ground state's order (spins opposed in all of the Pa–Pa pairs at 4.05 Å, none at 7.00 Å and none at 7.07 Å)", "energy_meV_per_magnetic_atom": -102}, {"order": "spins opposed in all of the Pa–Pa pairs at 4.05 Å, half at 7.00 Å and none at 7.07 Å", "energy_meV_per_magnetic_atom": -101}, {"order": "parallel spins", "energy_meV_per_magnetic_atom": 0}, {"order": "spins opposed in none of the Pa–Pa pairs at 4.05 Å, half at 7.00 Å and none at 7.07 Å", "energy_meV_per_magnetic_atom": 0.9}]}, "structure": {"cell": {"a": 7.059, "b": 12.04, "c": 4.107}, "sites": [["Ca", "4g", 0.0848, 0.3159, 0], ["Pa", "2b", 0, 0, 0.5], ["S", "4g", 0.2502, 0.0425, 0], ["S", "4h", 0.1353, 0.7896, 0.5]], "relaxed_in": "r²SCAN", "starting_structure": "a calculated one from the Alexandria database"}, "ground_state": {"method": "r²SCAN", "program": "dft", "energy_above_hull_meV_per_atom": 40}, "notes_on_the_results": {"notes": ["By their coarse meshes of k-points, the list's energies can be several meV off.", "Spins are opposed in all of the Pa–Pa pairs at 4.11 Å. The spins form alternating (001) layers, 4.1 Å apart.", "This is the lowest state found from nine collinear starts. The list's distances and energies, per Pa, are from rougher runs with fewer k-points, on the structure relaxed from parallel spins. With the two compared states relaxed and with the full k-points, this state lies 116 meV per Pa below parallel spins. The list leaves out further states, from +1.6 up. In the list, the states at 0 and +0.9 are metals."]}}